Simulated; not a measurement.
{"formula": "Ag2InBS4", "space_group": "I-4", "property": "point defect", "of": {"defect": "Ag vacancy", "site": ["Ag", "2c", 0, 0.5, 0.25]}, "method": {"name": "DD-RSH-CAM supercell at one k-point, with the atoms held where r²SCAN left them after a search in PBEsol, and corrected for its size", "program": "VASP 6.6.1, with our DFT code for the band gap and the permittivities, and pydefect 0.10.1 for the correction"}, "notes": ["A shallow level's depth isn't the hybrid's own, since the model takes its mass and permittivity from the study in r²SCAN.", "The remaining notes are on the crystal's structure and ground state.", "r²SCAN puts Cu's and Ag's filled d levels too high, so such a compound's gap is typically 0.6 to 1.1 eV too narrow, and can close."], "caution": "Some of these results are doubtful; see the notes after them.", "structure": {"cell": {"a": 5.657, "c": 10.108}, "sites": [["Ag", "2a", 0, 0, 0], ["Ag", "2c", 0, 0.5, 0.25], ["In", "2b", 0, 0, 0.5], ["B", "2d", 0, 0.5, 0.75], ["S", "8g", 0.1993, 0.2954, 0.6437]], "relaxed_in": "r²SCAN", "starting_structure": "a calculated one, made by putting other elements into a structure from the Materials Project or the Crystallography Open Database and relaxing it with the learned potential PET-OMat"}, "values": {"host_band_gap_eV": 2.52, "stable_charges": [0, -1], "transition_levels": [{"charges": "0/-1", "above_valence_band_eV": 0.11, "below_conduction_band_eV": 2.41, "kind": "shallow acceptor"}]}, "ground_state": {"method": "r²SCAN", "program": "our DFT code", "energy_above_hull_meV_per_atom": 23, "magnetic_order": "none"}, "notes_on_the_results": {"notes": ["Charges from +1 to −1 were calculated, in a supercell of 48 atoms whose images lie 10.3 Å apart. There, at one mean-value k-point, away from Γ, VASP relaxed seven defect structures with PBEsol, and then, with r²SCAN, the best at each charge that the defect held. A relaxation stops, often at its first step in the second functional, once it is predicted to gain under 4 meV more in the first or 8 meV in the second, and that gain is counted. One that runs out of steps may have up to 50 meV left. The size correction (after Kumagai and Oba) uses a static permittivity of 9.6 to 10.1 by axis. Of two sites it is on the one that is lowest at a charge of −1, by 0.24 eV in PBEsol. Its other charges were started only there, and on another site its levels may differ.", "VASP then ran DD-RSH-CAM on two of the defect's structures and on the perfect cell, with the atoms held. Those are the states that were stable in r²SCAN or might become so, and the hybrid hasn't tested any other charge. The valence-band top is the perfect cell's highest level, moved by r²SCAN's step from its k-point to the true top, and the gap of 2.5 eV is DD-RSH-CAM's by our DFT code. DD-RSH-CAM's share of exact exchange falls from 100% at short range to 15% at long range, which is the inverse of the crystal's electronic permittivity, and is half way between at 0.4 Å.", "As the Fermi level rises through the gap, the defect's charge goes from 0 to −1. (0/−1) is shallow: no deeper state of its hole was found, and a hydrogen-like model with a calculated band mass of 0.81 free-electron masses binds it by roughly 0.11 eV. No positive state was found to be stable in the gap.", "Counting from the valence-band top, the study from r²SCAN's energies, in HSE06's gap of 2.1 eV, has (0/−1) shallow, about 0.11 eV from the valence-band top by a hydrogen-like model.", "At a charge of −1, its 4 nearest S (at first 2.62 Å away) move about 0.1 Å inwards.", "In DD-RSH-CAM some of the charge is in a band at a charge of 0, so that state is left out.", "These further numbers aren't settled. A state at a charge of 0 isn't counted, since some of the charge is in a band. If it is counted, then by DD-RSH-CAM's own states, at 0 and −1, (0/−1) lies 0.37 eV above the valence-band top. The energy of so spread a hole depends on the cell. At its one k-point, the perfect crystal's highest filled level lies 0.03 eV below the valence-band top, and the hole gains up to 0.27 eV by exchange with itself."], "on_the_method": {"known_error": "This sort of defect wasn't checked systematically, but donors' levels deeper than 0.1 eV were 0.4 eV from measured ones on average, and anion vacancies' 0.2 eV."}}, "run_times": {"this_property": ["Our DFT code, r²SCAN DFPT permittivity and Born charges with their ground state (8 atoms, 5×5×5 k-mesh, further k-points of its own for the field's response): 2.7 min on 4 vCPUs (AMD EPYC 7R43).", "Our DFT code, RPA@r²SCAN dielectric matrix at one q-point with its ground state (8 atoms, 4 k-points, 675 empty bands, 150 eV screening cutoff): 13 s on 16 vCPUs (AMD EPYC).", "Our DFT code, DD-RSH-CAM single point (8 atoms, 5×5×5 k-mesh): 44 s on 16 vCPUs (AMD EPYC).", "Our DFT code, DD-RSH-CAM's screened stand-in single point with band energies (8 atoms, 5×5×5 k-mesh, bands at 2 k-points): 75 s on 16 vCPUs (AMD EPYC).", "Our DFT code, r²SCAN single point (8 atoms, 4×4×4 k-mesh): 4 s on 4 vCPUs (AMD EPYC 9R45).", "Our DFT code, HSE06 single point with band energies (8 atoms, 5×5×5 k-mesh, bands at 2 k-points): 61 s on 16 vCPUs (AMD EPYC).", "Our DFT code, r²SCAN single point with band energies (8 atoms, 5×5×5 k-mesh, bands at 4 k-points): 8 s on 4 vCPUs (AMD EPYC).", "Our DFT code, r²SCAN DFPT Γ-point phonons, permittivity and Born charges with their ground state (8 atoms, 5×5×5 k-mesh, further k-points of its own for the field's response): 37 s on 16 vCPUs (AMD EPYC).", "pydefect, finite-size charge corrections, 7 runs: 2 to 3 s each on 4 vCPUs, summing to 15 s.", "Its runs, timed or not, include those on the perfect crystal, and the semilocal search for the defect's structures."]}}